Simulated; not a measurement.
{"formula": "AgPdO(PO4)", "space_group": "P-1", "property": "lattice thermal conductivity", "of": {"temperature_K": 600}, "method": {"name": "the phonons' Boltzmann equation with three-phonon, four-phonon and isotope scattering but none by spins, and wave-like tunnelling between branches, on forces from r²SCAN", "program": "The DFT code, phono3py 4.13 and FourPhonon 1.3, with our own scripts for the force constants", "known_error": "In our tests near 300 K, some in PBEsol, crystals that were too anharmonic for this method or had imaginary modes came out at 0.3 to 4 times the measured value."}, "notes": ["The crystal is taken as perfectly ordered, and any mixing of its elements on one kind of site, as in a solid solution, would usually lower the conductivity, and greatly if their masses differ widely.", "The forces are those of the antiferromagnetic state that was calculated, at 0 K. Heat that the spins carry is left out, and so is their scattering of phonons. That scattering would lower the lattice's part, above all where the spins are disordered. In our test at 300 K, MnF₂, MnO and MnTe, and NiO and Fe₂O₃ with a U, came out at 0.7 to 1.4 times their measured conductivities, but Cr₂O₃ at 3.4 times.", "Wavevectors q are in the reciprocal axes of the conventional cell.", "The remaining notes are on the crystal's structure and ground state.", "r²SCAN can choose the wrong magnetic order, or give one to a crystal that really has none."], "caution": "Some of these results are doubtful; see the notes after them.", "structure": {"cell": {"a": 5.337, "b": 5.7, "c": 7.068, "alpha": 105.01, "beta": 105.74, "gamma": 103.17}, "sites": [["Ag", "2i", 0.3351, 0.6615, 0.2672], ["Pd", "1a", 0, 0, 0], ["Pd", "1b", 0, 0, 0.5], ["P", "2i", 0.3239, 0.6989, 0.7619], ["O", "2i", 0.1035, 0.6916, 0.871], ["O", "2i", 0.1202, 0.9361, 0.2655], ["O", "2i", 0.2633, 0.4266, 0.6145], ["O", "2i", 0.3219, 0.8918, 0.6453], ["O", "2i", 0.3878, 0.2295, 0.0675]], "relaxed_in": "r²SCAN", "starting_structure": "a calculated one from the Alexandria database"}, "values": {"conductivity_W_per_m_K": null}, "ground_state": {"method": "r²SCAN", "program": "dft", "energy_above_hull_meV_per_atom": 44, "magnetic_order": "antiferromagnetic"}, "notes_on_the_results": {"notes": ["The conductivity isn't settled, since at 600 K the calculated widths of its phonons are on average 8.2% of their frequencies, and we trust this perturbation theory only up to 8%. The fitted force constants give no imaginary phonon.", "The solution itself came to 1.30 W/(m K), as a mean over directions. That and the figures below may be far off, and count as no values. In our tests, crystals that were too anharmonic mostly came out at 0.4 to 0.9 times their measured conductivities, but CuI at 4 times. The force constants were fitted to the forces in 70 randomly displaced supercells, without the long-range forces of Born charges, for which the crystal's gap in r²SCAN is too narrow.", "By direction, the solution came to 1.56 W/(m K) along a, 1.08 along b and 1.42 along c, and its principal values are 0.91, 1.40 and 1.60. The lowest lies 14° from the normal to a and c.", "The heat capacity is 3.14 MJ/(m³ K). In displacements as large as classical thermal motion's, the cubic forces are 22% of the harmonic ones. The strongest bonds set that figure, which says little of a loosely held atom. Over all the modes, most of which carry little heat, the phonons' widths are on average 8.2% of their frequencies. Four-phonon collisions make 24% of the scattering of those that carry the heat.", "Half of the heat is carried by phonons below 69 cm⁻¹, and nine tenths below 507, in a spectrum that reaches 1036 and whose widest gap runs from 673 to 874. Half is carried by free paths of over 1.7 nm, in modes that hold 2.1% of the heat capacity. Half is carried by phonons that are faster than 2.1 km/s, and half by those that live longer than 0.96 ps. These medians follow whichever modes still carry the heat, so more scattering can raise them.", "By frequency, in steps of 100 cm⁻¹ from zero, the shares of the heat are 60, 13, 9, 4, 3 and 6%, with 4% above 600. By branch, counted from the lowest at each wavevector, the first 6 carry 16, 20, 12, 4, 3 and 4%, and the other 42 together 41%.", "These are the 8 modes with the largest shares of the heat on this mesh of 441 wavevectors, each with its number of equivalent wavevectors, its frequency, speed and lifetime, and their joint share: branch 2 at q = (0, 0, 1/7), ×2, 20 cm⁻¹, 3.6 km/s, 11 ps, 3.2%; branch 3 at q = (1/9, 0, 0), ×2, 41 cm⁻¹, 5.3 km/s, 3.9 ps, 2.5%; branch 2 at q = (1/9, 0, −1/7), ×2, 28 cm⁻¹, 3.1 km/s, 11 ps, 2.5%; branch 3 at q = (0, 0, 1/7), ×2, 37 cm⁻¹, 4.2 km/s, 6.1 ps, 2.4%; branch 2 at q = (1/9, 0, 0), ×2, 23 cm⁻¹, 3.2 km/s, 6.1 ps, 1.4%; branch 3 at q = (1/9, 0, −1/7), ×2, 43 cm⁻¹, 4.1 km/s, 3.2 ps, 1.3%; branch 2 at q = (0, 1/7, −1/7), ×2, 28 cm⁻¹, 2.9 km/s, 6.0 ps, 1.3%; branch 3 at q = (0, 1/7, 0), ×2, 43 cm⁻¹, 4.6 km/s, 2.2 ps, 1.3%. The modes nearest Γ also stand for the longer waves that the mesh misses, so their shares, and those of the lowest frequencies, depend on the mesh. The four-phonon rates are sampled at random, so the lifetime and share of a mode that is scattered mostly that way can be far off.", "It would be 20% higher without four-phonon scattering, the same with one isotope of each element, and the same by relaxation times, which treat every collision as resisting the flow. Tunnelling between modes gives 45% of it, or 0.58 W/(m K), which is left out of the shares of the heat above. Our own correction for the longest sound waves, which phono3py's mesh samples poorly, gives 7% of the conductivity. In grains of 100 nm, whose walls scatter every phonon, it is 1.25 W/(m K), or 96% as much. That includes 0.58 W/(m K) of tunnelling, which was calculated again with the walls' scattering added to the modes' widths. Of the heat in those grains, tunnelling aside, half is carried below 79 cm⁻¹ and nine tenths below 512, and the lowest three branches carry 45%. With tunnelling, the conductivity within such a grain is 1.49 W/(m K) along a, 1.04 along b and 1.37 along c. Tunnelling isn't calculated again for the mean values without four-phonon scattering and with one isotope of each element, but is held at 0.58 W/(m K).", "By the fitted force constants, the lowest optical mode at Γ is 55 cm⁻¹, moving the atoms mostly along c, with 98% of its kinetic energy on Ag; and the lowest mode of the waves that double the cell, at q = (0, 1/2, 0), is 37 cm⁻¹, moving the atoms mostly along c, with 68% of its kinetic energy on Ag, 18% on Pd and 12% on O. Under 40 cm⁻¹ the fit can be off by tens of cm⁻¹, and can hide a weak instability. A mode can be low because its atoms are heavy, so these shares needn't show which atom is held most loosely.", "At 600 K its phonons are strongly damped. Heat then also shifts their frequencies, which is left out, and can change the value by a third or more.", "A separate calculation of its harmonic spectrum, by frozen waves, found no imaginary mode at its own wavevectors.", "The remaining notes are on the crystal's structure and ground state.", "The crystal's relaxation began in space group C2/c with 16 atoms in the primitive cell, and didn't keep that symmetry.", "Without a U, the gap in r²SCAN of a compound with moments on an open d shell can be several times too narrow."]}, "run_times": {"this_property": ["Drawing of randomly displaced supercells: 3 s on 4 vCPUs (AMD EPYC).", "r²SCAN single point, 74 runs (spin-polarised): from 1.7 min (96 atoms, 24 k-points) to 20 min (160 atoms, 16 k-points) on 16 vCPUs, summing to 5.8 h.", "phono3py and FourPhonon, phonon Boltzmann transport with three-phonon scattering and randomly sampled four-phonon processes, after a fit of force constants to given forces (16 atoms, 441 three-phonon q-points): 11 min on 16 vCPUs (AMD EPYC).", "Together these used 95 vCPU-hours."]}}